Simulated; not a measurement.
{"property": "adsorption energy", "adsorbate": "F", "adsorbate_name": "fluorine atom", "adsorbate_formula": "F", "surface": "bare wurtzite ZnO(10-10)", "series": ["Adsorption of single atoms on bare wurtzite ZnO(10-10), changing the element", "Adsorption of the radicals CH3, NH2, OH and F on bare wurtzite ZnO(10-10), changing the element", "Adsorption of F on the bare nonpolar faces of hexagonal semiconductors, changing the compound", "Adsorption of F on bare oxides, changing the oxide", "Adsorption of F on wurtzite ZnO(10-10), changing how the surface is ended"], "definition": "The energy of the slab with one adsorbate, less those of the relaxed clean slab and the free adsorbate, so that a negative one means binding. It has no zero-point, thermal or spin–orbit term.", "method": "Plane-wave PAW DFT, with a dipole correction and Gaussian smearing of 0.01 eV, extrapolated to none. r²SCAN+rVV10 relaxed the slabs at a cutoff of 570 eV with the Γ point. rev-vdW-DF2, RPBE-D3 and HSE06-D3 are self-consistent single points on those structures, at 510 eV. D3 is the dftd3 library's, with zero damping for RPBE and Becke–Johnson damping for HSE06. The free adsorbate is in a box, at Γ. The DFT code's cutoffs are the middle of a smooth edge, and its single points have its search for lower electronic states. Its runs with the adsorbate are spin-polarised, with the total moment held. This state may have a partly filled band, so it and the clean slab also had single points with a Γ-centred 3×3 mesh, with a free moment, which ended at 0.3 μB. Those raise its energy in r²SCAN+rVV10 by 0.14 eV (5% of the first value), and give the values here. The structures were relaxed on the first mesh, from which the levels, moments and other properties come too.", "slab": "The slab was cut from the bulk crystal, with 4 bilayers, of which the lowest 2 are held. Its back is bare and relaxed. Its cell has 64 Zn and 64 O, and one adsorbate on one side, which is 0.75 per nm².", "search": "The learned potential PET-MAD with D3 proposed poses from 64 starts and 8 further moves. DFT took a few steps in 6 trials, and went on to relax 3. The search didn't look for reactions with the surface or for sites beneath it, which may lie lower. Starts were put in contact, so a barrier may lie between the gas and a structure here.", "known_errors": "Against 25 measured energies of small molecules on bare MgO, TiO₂ and ZnO, r²SCAN+rVV10 passed our check. It missed them by 0.12 eV on average (20% of their mean), always binding too strongly, and changes between like cases by 0.08 eV (23%). The other methods' errors in the energies were 9% in rev-vdW-DF2, 17% in RPBE-D3, 24% in HSE06-D3 and 19% in ωB97M-V. None of those adsorbates had F, so this case counts as unchecked. In 76 adsorptions of molecules on silicon and, less often, its oxide and nitride, mostly weak ones, the mean differences from our values corrected to CCSD(T) were 8% (0.05 eV) for r²SCAN+rVV10, 10% for rev-vdW-DF2, 12% for ωB97M-V, 15% for RPBE-D3 and 17% for HSE06-D3. In 70 random cases, two searches that were at least as thorough as this one differed by over 0.05 eV in five (by up to 1.2 eV, or about 50%), and in a sixth only one of them found a minimum with the molecule whole. So a lower structure is missed in a few per cent or more. In 25 cases, 1.3 to 2 times the area moved the energy by 0.02 eV on average (1%), and 0.19 at most. In 27 cases on nine crystalline faces, a slab half as thick again moved it by 0.01 eV on average (1%) and 0.08 at most, but on rutile TiO₂(110) the thickness moved it by up to 0.3 eV (12%).", "doubts": ["Some of these results are doubtful; see the notes after them."], "adsorption_energy_eV": {"r²SCAN+rVV10": -2.88, "rev-vdW-DF2": -3.09, "RPBE-D3": -2.86, "HSE06-D3": null}, "why_null": {"HSE06-D3": "It was run only on the first mesh, which is too coarse for this state."}, "the_same_from_half_of_F2_eV": {"r²SCAN+rVV10": -2.01, "rev-vdW-DF2": -1.91, "RPBE-D3": -1.88, "HSE06-D3": null}, "energy_from_the_free_adsorbate_on_the_first_mesh_which_is_too_coarse_eV": {"r²SCAN+rVV10": -3.01, "rev-vdW-DF2": -3.21, "RPBE-D3": -2.99, "HSE06-D3": -1.98}, "in_r²SCAN+rVV10": {"geometry": {"about": "A bond here is a distance within 0.4 Å of the sum of two covalent radii, or 0.3 Å with H.", "binding": "It is bonded to 2 Zn of the surface.", "bonds_to_the_surface": {"adsorbate F to surface Zn (which had bonds to 3 O)": {"ang": [1.99, 1.99], "bond_index_ICOBI": [0.18, 0.18]}}, "height_of_its_lowest_F_over_the_outermost_O_ang": 1.4, "largest_move_in_the_slab_but_for_H_ang": {"Zn": 0.43}, "shortest_distance_to_its_periodic_images_ang": 10.39}, "parts_of_the_energy_on_the_first_mesh_eV": {"straining_the_slab": 1.04, "joining_the_two_in_those_shapes": -4.05}, "rVV10's_term_within_the_whole_eV": -0.06, "bader_charges_e": {"net_on_the_adsorbate's_atoms": -0.76, "at_its_closest_bonds_before_and_after": {"surface Zn (which had bonds to 3 O)": [1.25, 1.34]}}, "shift_of_the_vacuum_level_on_adsorption_eV": 0.39, "moments_muB": {"free_adsorbate": 1.0, "clean_slab": 0.0, "slab_with_the_adsorbate": 1.0, "of_which_on_the_adsorbate_by_hirshfeld": 0.0, "largest_on_an_atom_of_the_slab": {"O": 0.08}}, "vibrations": {"about": "Harmonic and unscaled. The slab is fixed but for atoms bonded to the adsorbate (unless 6.5 or more times as heavy as their partner), so some modes are partly the slab's. The zero-point change is with all of it fixed. The adsorbed list has only modes with over 12% of their kinetic energy on the adsorbate. Modes against the surface are rough, and those under 100 cm⁻¹ aren't listed.", "adsorbed_per_cm": [415], "change_of_zero_point_energy_on_adsorption_eV": 0.05}, "structure": {"about": "In Å, from the slab's nearest atom, with z along the outward normal.", "cell_ang": [[12.903, 0.0, 0.0], [0.0, 10.392, 0.0], [0.0, 0.0, 26.0]], "adsorbate": ["F -1.43 -0.34 1.34"], "nearest_atoms_of_the_slab": ["Zn 0.00 0.00 0.00", "Zn -2.85 0.00 0.00", "O -1.43 -0.73 -1.18", "O 0.18 1.89 -0.07", "O -3.03 1.89 -0.07", "Zn -1.43 -2.62 -0.85", "Zn -1.43 2.47 -0.89", "O 0.17 -3.31 -0.05", "O -3.02 -3.31 -0.05", "O 1.70 -0.66 -0.86", "O -4.56 -0.66 -0.86"]}}, "orbital_levels_from_the_vacuum_eV": {"about": "A thin slab's edges differ from a thick crystal's, and may be those of either face. An empty level within 1.2 eV of the vacuum is left out.", "r²SCAN+rVV10": {"clean_slab_over_the_whole_zone": {"highest_filled": -5.9, "lowest_empty": -4.64}, "free_adsorbate": {"highest_filled": -10.74, "lowest_empty": -8.07}, "with_the_adsorbate_on_the_mesh": {"highest_filled": -6.31, "lowest_empty": -6.23, "shares_of_those_on_the_adsorbate": [0.0, 0.0]}}, "HSE06": {"clean_slab_over_the_whole_zone": {"highest_filled": -6.7, "lowest_empty": -4.16}, "free_adsorbate": {"highest_filled": -12.13, "lowest_empty": -7.11}, "with_the_adsorbate_on_the_mesh": {"highest_filled": -6.93, "lowest_empty": -6.66, "shares_of_those_on_the_adsorbate": [0.0, 0.0]}}}, "notes_on_the_results": {"doubts": ["In HSE06, the DFT code gave the warning gap_may_close for the slab with the adsorbate.", "Its unpaired spin is spread over the slab in r²SCAN+rVV10. A self-trapped state, which could be lower, above all in a hybrid, wasn't searched for.", "With the adsorbate the slab has little or no gap in r²SCAN+rVV10, so the energy may depend more than usual on the cell, the mesh and the functional."]}, "runs_below": "They are those on the slab with its adsorbate, and any that ran out of memory. The references' had like inputs, and are left out with their warnings. The first steps were stopped after six on purpose, which the DFT code can call a failure.", "run_times": ["search for poses with the learned potential PET-MAD-S 1.6.0 and D3 (129 atoms): 376 s on 16 vCPUs (AMD EPYC).", "r²SCAN+rVV10 first steps from several poses in the DFT code, 2 runs (129 atoms): 242 to 421 s each on 8 vCPUs (AMD EPYC).", "r²SCAN+rVV10 relaxation, 2 runs (129 atoms): 88 to 189 s each on 8 vCPUs (AMD EPYC).", "r²SCAN+rVV10 forces at displaced structures, for vibrations, in the DFT code (129 atoms): 1,144 s on 8 vCPUs (AMD EPYC).", "r²SCAN+rVV10 single point (129 atoms): 338 s on 8 vCPUs (AMD EPYC).", "rev-vdW-DF2 and RPBE single points (129 atoms): 331 s on 8 vCPUs (AMD EPYC).", "HSE06 single point (129 atoms): 29 s on one H200.", "r²SCAN+rVV10 single point (129 atoms): 291 s on 32 vCPUs (AMD EPYC).", "rev-vdW-DF2 single point (129 atoms): 352 s on 32 vCPUs (Intel Xeon).", "RPBE single point (129 atoms): 137 s on 32 vCPUs (AMD EPYC)."]}